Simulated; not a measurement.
{"material": "ZrO2 with Gd on 6.25% of the cation sites and compensating vacancies on 1.56% of the O sites, as a (111) film at -2% biaxial strain", "wanted": "its permittivity, stiffness and piezoelectric constants", "series": ["Fluorite oxides with 2 Gd on cation sites and 1 anion vacancy, in a cell of 32 formula units, as a (111) film at -2% strain: the host changes", "ZrO2 with 2 X on cation sites and 1 anion vacancy, in a cell of 32 formula units, as a (111) film at -2% strain: the element X changes", "ZrO2 with 2 Gd on cation sites and 1 anion vacancy, in a cell of 32 formula units, as a (111) film: the strain changes", "ZrO2 with 2n Gd on cation sites and n anion vacancies, in a cell of 32 formula units, as a (111) film at -2% strain: the number n changes"], "method": "Plane-wave PAW DFT in our DFT code, at 0 K, in a neutral periodic cell of 32 formula units, Zr30Gd2O63, with a smooth cutoff centred at 570 eV (510 in HSE06). Structures were searched with the learned potential PET-MAD, and relaxed on the forces of r²SCAN+rVV10. The cations are in one fixed quasi-random arrangement. Vacancies and guest anions are on the lowest sites that a search of each stress-free phase found. The search for the tetragonal phase leans against forms in which Hf and Zr lose their eighth bond, so such a form can lie lower. The film is a bulk cell with no surfaces, whose plane is held at this strain from the same composition's stress-free polar phase (positive is tensile). It can stretch and shear out of that plane. The other phases are clamped to that plane, each in the lowest of the orientations that fit it best. One that wasn't found may last in an orientation that fits less well. The 4f shell of Gd is held in the core. Values in r²SCAN, PBEsol and LDA are each relaxed again in that functional, on its own lattice. Gaps are between the last filled and the first empty level on four k-points that include Γ, after a search for lower electronic states, and HSE06's are on the r²SCAN+rVV10 structures. Optical permittivities and Born charges are by perturbation theory, on k-points that our DFT code refines. The ions' harmonic response, the stiffness and the Berry phases are by finite differences on the k-point (¼, ¼, ¼).", "definitions": "Permittivities are relative and at fixed strain, stiffnesses are at fixed field, and piezoelectric constants are the proper ones. All are those of one domain, with no part from moving walls, hopping defects or a change of phase. Axes 1, 2 and 3 are x, y and z, which lie along or near each cell's a, b and c. In the polar phase a is the long axis, and c points along the polarisation as counted from the fluorite structure. The tetragonal phase has a cell like the fluorite's, and its fourfold axis is that of its largest shift, which is usually a. d33f is along the normal of the film, with the plane across it clamped. A mean is a third of the trace. Stiffnesses are the slopes of the stress in the strained state, and C13 is that of σ3. The effective polar frequency is that at which one vibration with all the Born charges' strength would give the ions' part of the permittivity. The shifts are means along axis 3, for a field or a strain along it, and linearity is tested only there. Coordinations are Hoppe's effective ones.", "known_errors": ["Mean errors of r²SCAN+rVV10 against measurements at room temperature, with marks that were set beforehand: monoclinic and polar fluorites' static permittivity, 17% on 4 values (mark 25%); bulk yttria-stabilised zirconia's static permittivity, 21% on 4 values (mark 20%) and 44% on 1 change with doping, which misses; doped tetragonal and cubic films' static permittivity, 41% on 6 values (mark 25%), which misses; yttria-stabilised zirconia's optical permittivity, 9% on 1 value (mark 10%).", "For HfO2 and its alloys alone, the sizes were off by these amounts: static permittivity −31 to +145% (8 values).", "For ZrO2 and its alloys alone, the sizes were off by these amounts: static permittivity −11 to +27% (6 values); optical permittivity +9% (1 value).", "Laboratories differ by up to about half on these permittivities. Stiffnesses, piezoelectric constants, strained films and uncompensated vacancies weren't checked against measurements.", "Against denser k-meshes, in one or two doped cells, the semilocal permittivities, stiffnesses and e33 moved by 0.2% at most, and the shears' e by under 2%, but the one k-point splits tetragonal HfO2's two equal principal values by up to 6%.", "In 16 polar cells VASP, along our DFT code's patterns of shifts, differed on average by 2.9% in the ions' part of ε33, 3.7% in e33 and 0.6% in C33.", "In 3 doped hafnias, the standard deviation between two or three quasi-random arrangements was 0 to 2% in the monoclinic phase's mean static permittivity, 1 to 5% in the polar one's, 18 to 39% in the tetragonal one's and 7 to 43% in e33.", "In 5 doped zirconias, the standard deviation between two or three quasi-random arrangements was 0 to 1% in the monoclinic phase's mean static permittivity, 1 to 10% in the polar one's, 2 to 7% in the tetragonal one's and 3 to 32% in e33."], "doubts": ["Some of these results are doubtful; see the notes after them."], "phases": {"polar orthorhombic (Pca2₁)": {"mean_static_permittivity": {"r²SCAN+rVV10": 30.1, "r²SCAN": 30.4, "PBEsol": 31.9}, "static_permittivity_normal_to_the_film": {"r²SCAN+rVV10": 30.3, "r²SCAN": 30.6, "PBEsol": 31.9}, "static_permittivity_11_22_33": {"r²SCAN+rVV10": [21.8, 29.4, 39.0], "r²SCAN": [22.0, 30.4, 38.8], "PBEsol": [23.1, 31.6, 40.9]}, "mean_optical_permittivity": {"r²SCAN+rVV10": 4.99, "r²SCAN": 4.97, "PBEsol": 5.44}, "e33_C_per_m2": {"r²SCAN+rVV10": -0.01, "r²SCAN": 0.19, "PBEsol": 0.17}, "e31_C_per_m2": {"r²SCAN+rVV10": 0.7, "r²SCAN": 0.47, "PBEsol": 1.01}, "e32_C_per_m2": {"r²SCAN+rVV10": -0.76, "r²SCAN": -0.72, "PBEsol": -0.58}, "e15_C_per_m2": {"r²SCAN+rVV10": 0.25, "r²SCAN": 0.22, "PBEsol": 0.29}, "e24_C_per_m2": {"r²SCAN+rVV10": 1.13, "r²SCAN": 1.18, "PBEsol": 1.18}, "d33f_pm_per_V": {"r²SCAN+rVV10": -0.15, "r²SCAN": -0.12, "PBEsol": 0.58}, "C11_C22_C33_GPa": {"r²SCAN+rVV10": [364, 433, 420], "r²SCAN": [347, 424, 414], "PBEsol": [348, 416, 403]}, "C23_C13_C12_GPa": {"r²SCAN+rVV10": [148, 123, 145], "r²SCAN": [143, 116, 135], "PBEsol": [144, 119, 141]}, "C44_C55_C66_GPa": {"r²SCAN+rVV10": [62, 63, 94], "r²SCAN": [59, 59, 91], "PBEsol": [57, 57, 89]}, "gap_eV": {"r²SCAN+rVV10": 4.22, "r²SCAN": 4.22, "PBEsol": 3.71, "HSE06": 5.34}, "lattice_constants_A": {"r²SCAN+rVV10": [5.192, 5.086, 5.133], "r²SCAN": [5.209, 5.098, 5.146], "PBEsol": [5.177, 5.076, 5.122]}, "no_value": {"LDA": "It relaxed to a structure nearer to the tetragonal phase. It ended 0.18 Å rms from the pure tetragonal phase, with 0 atoms over 0.7 Å from its sites, and 18% of the way to the polar phase."}, "what_explains_them_in_r²SCAN+rVV10": {"angles_deg": [87.7, 88.6, 88.7], "volume_per_cation_site_A3": 33.84, "density_g_per_cm3": 6.224, "by_element": {"Gd": {"coordination": 7.5, "bond_A": 2.344, "bader_charge_e": 2.22, "mean_born_charge_e": 4.08, "shift_against_O_pm_per_MV_per_cm": 1.68, "shift_against_O_pm_per_percent_of_strain": -0.58}, "Zr": {"coordination": 6.6, "bond_A": 2.136, "bader_charge_e": 2.69, "mean_born_charge_e": 5.37, "shift_against_O_pm_per_MV_per_cm": 1.58, "shift_against_O_pm_per_percent_of_strain": -0.19}, "O": {"coordination": 3.4, "bond_A": 2.145, "bader_charge_e": -1.35, "mean_born_charge_e": -2.68}}, "mean_stress_in_the_plane_GPa": -4.9, "anions'_mean_polar_shift_A": 0.185, "vacancies'_and_guest_anions'_sites": [{"what": "anion vacancy", "bonded_sites": ["Zr", "Zr", "Zr"], "nearest_dopant_A": 4.4}], "effective_polar_frequency_per_cm": 270, "ions'_part_of_the_permittivity_33": {"linear": 34.1, "between fields of ±1 MV/cm": 35.9}, "with_the_ions_clamped": {"e33_C_per_m2": 0.48, "C33_GPa": 460}, "ions'_part_of_e33_C_per_m2": {"linear": -0.48, "between strains of ±0.5%": -0.49}}}, "tetragonal (P4₂/nmc)": {"orientation": "It has its fourfold axis at about 55° to the film's normal.", "mean_static_permittivity": {"r²SCAN+rVV10": 35.9, "r²SCAN": 41.6, "PBEsol": 37.9, "LDA": 35.4}, "static_permittivity_normal_to_the_film": {"r²SCAN+rVV10": 41.9, "r²SCAN": 50.7, "PBEsol": 43.6, "LDA": 41.9}, "static_permittivity's_principal_values": {"r²SCAN+rVV10": [20.6, 36.7, 50.5], "r²SCAN": [20.1, 39.1, 65.6], "PBEsol": [22.2, 39.0, 52.5], "LDA": [23.8, 33.4, 49.0]}, "mean_optical_permittivity": {"r²SCAN+rVV10": 5.03, "r²SCAN": 4.98, "PBEsol": 5.49, "LDA": 5.53}, "gap_eV": {"r²SCAN+rVV10": 4.56, "r²SCAN": 4.58, "PBEsol": 4.01, "LDA": 3.91, "HSE06": 5.68}, "lattice_constants_A": {"r²SCAN+rVV10": [5.199, 5.084, 5.096], "r²SCAN": [5.237, 5.102, 5.115], "PBEsol": [5.181, 5.073, 5.084], "LDA": [5.099, 5.026, 5.04]}, "share_of_Hf_and_Zr_with_eight_bonds_of_those_that_vacancies_allow": {"r²SCAN+rVV10": 0.91, "r²SCAN": 0.76, "PBEsol": 0.91, "LDA": 0.99}, "what_explains_them_in_r²SCAN+rVV10": {"angles_deg": [88.1, 88.9, 88.6], "volume_per_cation_site_A3": 33.64, "density_g_per_cm3": 6.262, "by_element": {"Gd": {"coordination": 7.8, "bond_A": 2.337, "bader_charge_e": 2.22, "mean_born_charge_e": 4.07, "shift_against_O_pm_per_MV_per_cm": 1.23}, "Zr": {"coordination": 6.7, "bond_A": 2.15, "bader_charge_e": 2.69, "mean_born_charge_e": 5.41, "shift_against_O_pm_per_MV_per_cm": 1.49}, "O": {"coordination": 3.4, "bond_A": 2.159, "bader_charge_e": -1.35, "mean_born_charge_e": -2.71}}, "mean_stress_in_the_plane_GPa": -3.0, "anions'_mean_tetragonal_shift_along_a_b_c_A": [0.22, 0.01, 0.04], "vacancies'_and_guest_anions'_sites": [{"what": "anion vacancy", "bonded_sites": ["Zr", "Zr", "Zr", "Zr"], "nearest_dopant_A": 4.0}], "effective_polar_frequency_per_cm": 244, "ions'_part_of_the_permittivity_33": {"linear": 37.3, "between fields of ±1 MV/cm": 37.5}}}, "monoclinic (P2₁/c)": {"not_found": "It relaxed to a structure nearer to the tetragonal phase. It ended 0.17 Å rms from the pure tetragonal phase, with 1 atom over 0.7 Å from its sites, and 15% of the way to the polar phase."}}, "changes": {"from": "ZrO2 with Gd on 6.25% of the cation sites and compensating vacancies on 1.56% of the O sites, as a (111) film at 0% biaxial strain", "the polar phase's static permittivity normal to the film": {"r²SCAN+rVV10": 4.4, "r²SCAN": 4.1, "PBEsol": 4.9, "methods_agree_on_the_sign": "yes"}, "the polar phase's e33, in C/m²": {"r²SCAN+rVV10": 1.07, "r²SCAN": 1.07, "PBEsol": 1.16, "methods_agree_on_the_sign": "yes"}, "the polar phase's d33 with its plane clamped, in pm/V": {"r²SCAN+rVV10": 0.97, "r²SCAN": 1.1, "PBEsol": 1.5, "methods_agree_on_the_sign": "yes"}, "the tetragonal phase's static permittivity normal to the film, with its fourfold axis at about 55° to the film's normal": {"r²SCAN+rVV10": 2.5, "r²SCAN": 7.5, "PBEsol": 2.4, "LDA": 7.4, "methods_agree_on_the_sign": "yes"}}, "r²SCAN+rVV10_structure_of_the_polar_phase": {"cell_A": [[10.381, 0.198, 0.22], [0.038, 10.17, 0.22], [0.038, 0.198, 10.264]], "fractional_positions": {"Gd": "0.9954 0.9945 0.9894; 0.7587 0.5006 0.7469", "Zr": "0.9911 0.9999 0.4953; 0.9989 0.7590 0.7452; 0.0132 0.7536 0.2515; 0.9865 0.4884 0.0047; 0.9826 0.4825 0.4814; 0.0127 0.2628 0.7486; 0.0132 0.2530 0.2450; 0.7593 0.9978 0.7459; 0.7650 0.9884 0.2489; 0.7346 0.7604 0.0080; 0.7408 0.7609 0.5092; 0.7496 0.4960 0.2412; 0.7346 0.2558 0.9980; 0.7311 0.2533 0.4931; 0.4851 0.9970 0.0024; 0.4857 0.9907 0.5051; 0.5105 0.7582 0.7648; 0.5145 0.7552 0.2642; 0.4940 0.5022 0.9987; 0.5092 0.5055 0.4972; 0.5115 0.2576 0.7508; 0.5100 0.2528 0.2470; 0.2597 0.9881 0.7525; 0.2636 0.9863 0.2566; 0.2493 0.7575 0.0139; 0.2349 0.7527 0.5129; 0.2681 0.4868 0.7295; 0.2621 0.4881 0.2556; 0.2391 0.2623 0.9995; 0.2353 0.2521 0.4970", "O": "0.8529 0.8569 0.8701; 0.8850 0.8666 0.6214; 0.8661 0.8520 0.3750; 0.8825 0.8457 0.1285; 0.9302 0.6041 0.8452; 0.8738 0.6223 0.5823; 0.9143 0.5912 0.3160; 0.8250 0.5934 0.0768; 0.8740 0.3500 0.8796; 0.8855 0.3564 0.6163; 0.8606 0.3606 0.3732; 0.8804 0.3575 0.1282; 0.9243 0.0928 0.8000; 0.8161 0.0890 0.5626; 0.9283 0.0877 0.3184; 0.8154 0.0925 0.0777; 0.6108 0.8907 0.8767; 0.6325 0.8852 0.6297; 0.6171 0.8835 0.3801; 0.6331 0.8878 0.1292; 0.6340 0.6387 0.8818; 0.6024 0.6374 0.6228; 0.6599 0.6301 0.3774; 0.5894 0.6330 0.1266; 0.6051 0.3844 0.8735; 0.6339 0.3811 0.6141; 0.6069 0.3827 0.3640; 0.6350 0.3856 0.1181; 0.6759 0.1546 0.8297; 0.5683 0.1460 0.5819; 0.6762 0.1494 0.3257; 0.5661 0.1536 0.0768; 0.3651 0.8681 0.8852; 0.3837 0.8546 0.6337; 0.3645 0.8521 0.3848; 0.3909 0.8530 0.1309; 0.3780 0.6177 0.8479; 0.3568 0.6027 0.5807; 0.4151 0.5954 0.3348; 0.3345 0.5986 0.0960; 0.3661 0.3609 0.8668; 0.3843 0.3579 0.6172; 0.3605 0.3492 0.3663; 0.3861 0.3587 0.1182; 0.4221 0.0963 0.8279; 0.3189 0.0898 0.5812; 0.4279 0.0864 0.3292; 0.3183 0.0929 0.0829; 0.1245 0.8474 0.8675; 0.1313 0.8953 0.6196; 0.1150 0.8767 0.3756; 0.1448 0.8833 0.1310; 0.1369 0.6409 0.6669; 0.1524 0.6254 0.3786; 0.0845 0.6472 0.0851; 0.1202 0.4014 0.8668; 0.1359 0.3900 0.6121; 0.1119 0.3762 0.3655; 0.1395 0.3945 0.1222; 0.1683 0.1433 0.8387; 0.0674 0.1575 0.5767; 0.1729 0.1388 0.3390; 0.0741 0.1684 0.0801"}}, "notes_on_the_results": {"doubts": ["In every method the polar cell lies 37 to 38% of the way from the pure phase to the tetragonal phase, so its piezoelectric constants can be far from an undistorted one's.", "In r²SCAN the tetragonal cell has distorted with the cell's own period, and only 76% of the Hf and Zr that could have eight bonds keep them. That can halve its permittivity. The other methods are in a less distorted form."]}, "run_times": ["one phase's search with PET-MAD, and its r²SCAN+rVV10 relaxations in our DFT code, 3 runs (95 atoms): 786 to 901 s each on 4 vCPUs (AMD EPYC).", "one phase's search with PET-MAD, and its r²SCAN+rVV10 relaxations in our DFT code, 3 runs (95 atoms): 979 to 1,128 s each on 8 vCPUs (AMD EPYC).", "one phase's r²SCAN+rVV10 relaxations in our DFT code as a clamped film, with starts and steps from PET-MAD, 3 runs (95 atoms): 212 to 872 s each on 8 vCPUs (AMD EPYC, Intel Xeon).", "r²SCAN+rVV10 relaxations and responses to fields and strains, for 2 phases, in our DFT code (95 atoms): 2,431 s on 16 vCPUs (Intel Xeon).", "the phases relaxed again in r²SCAN, in our DFT code, with steps from PET-MAD (95 atoms): 142 s on 8 vCPUs (AMD EPYC).", "r²SCAN relaxations and responses to fields and strains, for 2 phases, in our DFT code (95 atoms): 1,016 s on 16 vCPUs (AMD EPYC).", "the phases relaxed again in PBEsol, in our DFT code, with steps from PET-MAD (95 atoms): 95 s on 8 vCPUs (AMD EPYC).", "PBEsol relaxations and responses to fields and strains, for 2 phases, in our DFT code (95 atoms): 1,375 s on 16 vCPUs (AMD EPYC 9755).", "the phases relaxed again in LDA, in our DFT code, with steps from PET-MAD (95 atoms): 175 s on 8 vCPUs (AMD EPYC).", "LDA relaxations and responses to fields and strains, for 1 phase, in our DFT code (95 atoms): 235 s on 16 vCPUs (AMD EPYC 9R45).", "HSE06 single points in our DFT code, with a search for lower electronic states (95 atoms): 722 s on 16 vCPUs (Intel Xeon)."]}